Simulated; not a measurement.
{"film": "amorphous Ga–Zn oxide (Ga:Zn = 5:1)", "defect": "an oxygen vacancy", "method": "Plane-wave PAW DFT in VASP 6.6.1, with the potentials In_d, Ga_d_GW, Zn, O and H, at 450 eV, in a periodic amorphous cell of about 72 metal atoms, made self-consistent at the one k-point (¼, ¼, ¼). Each run begins with a rough one in PBEsol, which in a charged cell gives a BRMIX warning, as it starts from neutral atoms. Every run is a single point at a structure that r²SCAN relaxed in our DFT code, in a cell that a learned potential had quenched. A defect's structure is a minimum from a search about one site. It needn't be the lowest there, nor its charge the stable one. The cell has one defect for about 100 O, and a uniform background cancels any charge. Its O are matched to the perfect film's by the least movement, which also names any vacant site, and a distance from the defect is from the nearest of that site and its H. r²SCAN and LAK are meta-GGAs, and HSE06 is a screened hybrid. A hyperfine coupling, as ESR or ENDOR sees it, is between the cell's one unpaired electron and a nucleus, with the atoms at rest, scalar relativity and no spin–orbit coupling. It has an isotropic (Fermi contact) part and a dipolar one, and its principal values include both. The core's polarisation is included for O, and left out for the metals. The nuclear g-factors are 5.586 for ¹H, −0.758 for ¹⁷O, 1.231 for ¹¹⁵In, 1.344 for ⁶⁹Ga and 0.350 for ⁶⁷Zn, from PySCF's table. An atom's spin is that within its own sphere, so the atoms' spins add up to less than one, and H's small sphere holds only about 37% of a neutral H atom's. The spread is the share of the atoms over which the spin lies, by the participation ratio of their spins' sizes. The pattern's standard deviation is that in field of all the ESR lines together, resolved splittings included, from the couplings of all the cell's In, Ga and H, taken as those isotopes, over all directions, at a g of 2 and in a much greater field. It isn't one line's width, and where one nucleus gives most of it, ESR may see separate lines. In, Ga and Zn count as bonded to O within 2.65, 2.35 and 2.5 Å, and to H within 2.45, 2.2 and 2.25, and H to O within 1.3.", "film's_making": "The film is modelled by 8 cubic, periodic and stoichiometric cells of 174 atoms, with no surface and no hydrogen of their own. A learned potential cooled each from a melt, at 10 K/ps from 1,900 to 700 K, at no pressure. r²SCAN relaxed the cells to zero pressure, though a cube keeps a shear stress of about 1 GPa, and aged them: it put a vacancy (neutral, and +2) or a proton at each O, or a hydride beside each metal atom, relaxed, undid that and relaxed again, and kept any form that was over 0.04 eV lower with no O–O or metal–metal bond. A wider search can still find lower ones. A sputtered or ALD film isn't made so, and its structure may differ.", "known_errors": "Such a form is almost never the stable one, and many sites have none. Of about 2,100, 99% lay over the mean of the two neighbouring charges in HSE06, and a neutral H atom by 1.7 to 3.2 eV. In eight small radicals in r²SCAN, each element's largest principal values were on average within 3% of those of PySCF with all electrons. In another, whose spin lies in a p orbital of O, r²SCAN's isotropic part there was 50% too large, and HSE06's 4%. At a Zn with spin in its d shell, the core's term that is left out can exceed the isotropic coupling. In six defects' cells in r²SCAN, four k-points moved the largest isotropic coupling by at most 3%, though in three the gap closed, so a larger cell, which wasn't tried, might not hold the electron so. LAK's and HSE06's values are at r²SCAN's structure, and would differ at their own. No second code has repeated a film.", "lab_check": "Against the largest principal values at ten nuclei, of interstitial Zn in ZnSe, H in CaF₂, muonium in MgO and the radicals ZnH, GaO and InO, HSE06's median miss was 5%, with eight within 30%, which passes our bars of 15% and three quarters. r²SCAN's was 5%, and LAK's 6%. But the only Ga and In among them, in GaO and InO, were 46 and 68% too small in HSE06, 30 and 44% in r²SCAN, and 10 and 12% in LAK. We found no measured coupling of a vacancy, or in a film.", "series": "Hyperfine couplings: oxygen vacancies in amorphous Ga–Zn oxide (Ga:Zn = 5:1)", "cell": {"name": "cell 8, site 132", "atoms_with_no_defect": "Ga60 Zn12 O102", "side_Å": 12.8, "film's_density_g/cm³": 5.2}, "charge": "+1", "metals_about_the_vacant_site_in_the_perfect_film": "Ga2Zn", "atoms_within_4_Å_of_the_defect_or_described_below,_by_their_numbers_in_this_cell,_xyz_in_Å": "the vacant site: 0.00 0.00 0.00; Ga 11: 1.06 0.32 1.25; O 130: 0.77 -1.40 0.62; O 96: 1.03 1.95 0.37; Ga 39: -0.80 -2.36 0.14; O 81: -2.36 0.17 -1.43; Zn 67: -1.38 1.86 -1.55; O 138: -0.06 0.81 2.67; O 112: 0.47 1.80 -2.22; O 74: -1.05 -2.23 -1.69; O 135: -2.41 -1.74 0.81; Ga 33: 2.12 2.30 -1.33; O 155: 2.76 0.36 2.02; O 98: 3.20 0.82 -0.98; Ga 41: -3.50 -0.61 -0.20; Ga 46: 0.69 0.53 -3.48; O 114: 1.87 -0.79 -3.04; Ga 50: 2.16 -2.93 0.74; Ga 10: -2.09 -1.12 -2.88; Zn 68: -1.04 2.51 2.65; O 166: 3.10 -2.15 -0.70; O 145: -1.94 3.39 -0.58; Ga 59: 0.01 -3.89 2.72; Zn 70: 2.73 -2.08 3.72; O 134: -1.27 -4.54 -0.34", "about_this_form": ["In r²SCAN this form's highest filled level lies over the conduction edge or within 0.6 eV of it, so in a larger cell the band may take its electrons."], "electrons": "one more than O²⁻, OH⁻, H⁻ and H₂ need", "spin's_spread": {"r²SCAN": 0.064, "LAK": 0.06, "HSE06": 0.051}, "atom_with_the_most_spin_in_its_sphere": {"r²SCAN": "Ga 39", "LAK": "Ga 39", "HSE06": "Ga 39"}, "nuclei,_which_are_any_H_and_the_atoms_with_the_most_spin_or_contact_density": [{"nucleus": "⁶⁹Ga of atom 39", "neighbours": "O at 1.84, 1.85, 1.90 and 2.28 Å; nearest metal Ga at 2.96 Å", "from_the_defect_Å": 2.5, "in_the_perfect_film": "O at 1.81, 1.84, 1.85 and 1.86 Å; nearest metal Ga at 3.09 Å", "moved_from_there_Å": 0.71, "spin_in_s,_p_and_d": {"r²SCAN": "0.081 0.059 0.006", "LAK": "0.082 0.059 0.006", "HSE06": "0.088 0.064 0.008"}, "isotropic_coupling_MHz": {"r²SCAN": 1623, "LAK": 1643, "HSE06": 1729}, "principal_values_MHz": {"r²SCAN": [1583, 1585, 1700], "LAK": [1598, 1601, 1729], "HSE06": [1686, 1687, 1813]}}, {"nucleus": "⁶⁹Ga of atom 59", "neighbours": "O at 1.89, 1.89, 1.91 and 1.93 Å; nearest metal Ga at 3.03 Å", "from_the_defect_Å": 4.75, "in_the_perfect_film": "O at 1.89, 1.90, 1.92, 1.98 and 2.01 Å; nearest metal Ga at 2.86 Å", "moved_from_there_Å": 0.16, "spin_in_s,_p_and_d": {"r²SCAN": "0.036 0.029 0.011", "LAK": "0.035 0.028 0.012", "HSE06": "0.037 0.031 0.013"}, "isotropic_coupling_MHz": {"r²SCAN": 710, "LAK": 687, "HSE06": 717}, "principal_values_MHz": {"r²SCAN": [685, 688, 757], "LAK": [659, 662, 741], "HSE06": [690, 694, 769]}}, {"nucleus": "¹⁷O of atom 130", "neighbours_(and_how_many_O_each_metal_has)": "Ga at 1.86 Å (4 O), Ga at 1.90 Å (4 O), Ga at 2.08 Å (5 O)", "from_the_defect_Å": 1.71, "in_the_perfect_film": "Ga at 1.84 Å (4 O), Ga at 1.92 Å (5 O), Ga at 1.96 Å (5 O)", "moved_from_there_Å": 1.48, "spin_in_s,_p_and_d": {"r²SCAN": "0.014 0.041 0.000", "LAK": "0.014 0.045 0.000", "HSE06": "0.016 0.041 0.000"}, "isotropic_coupling_MHz": {"r²SCAN": -134, "LAK": -134, "HSE06": -144}, "principal_values_MHz": {"r²SCAN": [-126, -126, -151], "LAK": [-125, -126, -151], "HSE06": [-135, -135, -162]}}, {"nucleus": "¹⁷O of atom 134", "neighbours_(and_how_many_O_each_metal_has)": "Ga at 1.86 Å (4 O), Ga at 1.98 Å (5 O), Ga at 2.04 Å (5 O), Ga at 2.28 Å (4 O)", "from_the_defect_Å": 4.73, "in_the_perfect_film": "Ga at 1.85 Å (4 O), Ga at 1.96 Å (5 O), Ga at 2.00 Å (5 O), Zn at 2.19 Å (4 O)", "moved_from_there_Å": 0.97, "spin_in_s,_p_and_d": {"r²SCAN": "0.009 0.041 0.000", "LAK": "0.009 0.045 0.000", "HSE06": "0.010 0.040 0.000"}, "isotropic_coupling_MHz": {"r²SCAN": -87, "LAK": -89, "HSE06": -93}, "principal_values_MHz": {"r²SCAN": [-78, -78, -104], "LAK": [-81, -81, -107], "HSE06": [-85, -85, -110]}}, {"nucleus": "⁶⁹Ga of atom 11", "neighbours": "O at 1.85, 1.86, 1.86 and 1.87 Å; nearest metal Ga at 3.11 Å", "from_the_defect_Å": 1.67, "in_the_perfect_film": "O at 1.82, 1.84, 1.85 and 1.86 Å; nearest metal Zn at 3.14 Å", "spin_in_s,_p_and_d": {"r²SCAN": "0.013 0.008 0.000", "LAK": "0.012 0.007 0.000", "HSE06": "0.012 0.008 0.000"}, "isotropic_coupling_MHz": {"r²SCAN": 257, "LAK": 235, "HSE06": 240}, "principal_values_MHz": {"r²SCAN": [252, 252, 267], "LAK": [229, 230, 246], "HSE06": [235, 235, 251]}}, {"nucleus": "⁶⁷Zn of atom 70", "neighbours": "O at 1.90, 1.93, 2.00 and 2.09 Å; nearest metal Ga at 2.85 Å", "from_the_defect_Å": 5.06, "in_the_perfect_film": "O at 1.89, 1.96, 2.00 and 2.08 Å; nearest metal Ga at 2.83 Å", "moved_from_there_Å": 0.1, "spin_in_s,_p_and_d": {"r²SCAN": "0.005 0.002 0.000", "LAK": "0.005 0.002 0.000", "HSE06": "0.005 0.002 0.000"}, "isotropic_coupling_MHz": {"r²SCAN": 24.6, "LAK": 21.9, "HSE06": 21.8}, "principal_values_MHz": {"r²SCAN": [24.0, 24.3, 25.6], "LAK": [21.2, 21.6, 22.8], "HSE06": [21.2, 21.4, 22.7]}}], "ESR_pattern's_standard_deviation_mT": {"whole": {"r²SCAN": 71.9, "LAK": 72.1, "HSE06": 75.7}, "without_the_nucleus_that_adds_most": {"r²SCAN": 31.1, "LAK": 29.7, "HSE06": 30.8}}, "run_times": ["r²SCAN single point with spin, and hyperfine couplings, in VASP (173 atoms): 1,921 s on 16 vCPUs (AMD EPYC).", "LAK single point with spin, and hyperfine couplings, in VASP (173 atoms): 4,051 s on 16 vCPUs (AMD EPYC).", "HSE06 single point with spin, and hyperfine couplings, in VASP (173 atoms): 4,605 s on 32 vCPUs (AMD EPYC)."]}